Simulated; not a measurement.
{"kind": "a ferroelectric domain wall in a random alloy", "material": "Hf₀.₉₁₇Si₀.₀₈₃O₂", "phase": "the polar orthorhombic phase (Pca2₁), with its long axis a, its polar and spacer layers of oxygen stacked along b, and its polar axis c. Its non-polar parent is taken as the cubic fluorite", "condition": "on its own relaxed lattice", "wall": "180° wall on (010), with the tetragonal pattern kept and the polar layers in register", "domains": "B is A under the operation (−a,b,−c) about a cation's site of the cubic fluorite. The tetragonal pattern is the oxygen columns' alternating shift along a.", "route": "As the wall moves, each oxygen stays within its own tetrahedron of cations.", "method": "Plane-wave PAW DFT at 0 K, with no applied field and no zero-point energy, in the DFT code, whose builds are named with the runs below. The main method is r²SCAN+rVV10, on whose forces the structures were relaxed. The periodic cell has 216 sites and two walls, and is 45 Å long. It holds one random arrangement (number 2), with the guests spread evenly over the planes, and its lattice is the single domain's, relaxed in the host's shape. The wall's energy is the mean of four walls, from two cells in which the domains have changed places, so that the alloy's local preference for either domain cancels. One wall was then put at four places, 5.0 Å apart, which climbing elastic bands join. The learned potential PET-MAD proposed starts and steps. It relaxed 6 shaken copies of each single domain, 11 of each place of the wall and several starting paths for each band, and DFT tried the lowest. A copy of a single domain in which a row had reversed wasn't counted, though in a rich alloy one can be lower. The values in r²SCAN, PBEsol, LDA and HSE06 are single points on the main method's structures, stretched as each one's lattice of the pure host is, which tend to agree better than separate relaxations would. At this wall the LDA can favour the form halfway through a step, where it usually has no point. So its barriers, which count from a band's ends, can lie far under its highest climbs, as they did by 21 to 69% in three alloys that are rich in Zr. In a rich alloy the pure host's stretch leaves the other methods under stress. The DFT code's energies are on a shifted 2×2×1 k-mesh, at a cutoff of 540 eV (510 in HSE06). Its search for lower electronic states was on for each of those points, which were closed shells, without spin. A band has a well, so the mean is of the highest climbs between images, which only the main method has.", "numerical_checks": "One arrangement in a small cell is only a sample. Along one series of AlScN the wall's energy strayed from a smooth trend by up to about 20%. Barriers hold only for the cell that is named, since in AlN eight lone defects' effects on one changed by 100% of their mean size, on average, in a cell of twice the area.", "series": ["The 180° wall on (010), with the tetragonal pattern kept and the polar layers in register, moving so that each oxygen stays within its own tetrahedron of cations, in HfO₂ alloyed with Si, in arrangement 2, changing the share of its Hf that is replaced", "The 180° wall on (010), with the tetragonal pattern kept and the polar layers in register, moving so that each oxygen stays within its own tetrahedron of cations, in HfO₂ with about 8% of its Hf replaced, in arrangement 2, changing the guests"], "lab_check": "No measured wall energy, barrier or binding energy was found for HfO₂ or ZrO₂, so these values are unchecked. Of the first twelve 180° walls calculated in Hf₀.₅Zr₀.₅O₂, the main method's lowest is the one that is locally Pbca, which is the one that has been imaged (PMC8814215). That is a weak test, since earlier calculations agree. A preprint's line scans find more La at two of HfO₂'s walls than in the domains (arXiv:2603.15041), and our mark, set beforehand, was that La paired with a vacancy binds by over 0.05 eV at more than half of the walls. It does so at four of the six that were calculated, one of them by only 0.07 eV, and the other two give no binding, since the vacancy hops. That too is weak, as it tests only a sign, and our rule for telling a hop was settled after those runs.", "doubts": ["Some of these results are doubtful; see the notes after them."], "wall_energy_mJ_per_m2": {"r²SCAN+rVV10": 98, "r²SCAN": 93, "PBEsol": 106, "LDA": 113, "HSE06": 93}, "mean_barrier_of_the_three_steps_in_both_directions_mJ_per_m2": {"r²SCAN+rVV10": 80}, "agreement": "The methods agree on the sign of the wall's energy, and span 18% of the largest value. Only r²SCAN+rVV10 gave the mean barrier to one step of the wall.", "frame": "The wall lies in the xy plane, with the domain A above it and B below, and a step moves it upwards, so that B grows. From the non-polar parent, A's cations are shifted against its anions towards +x, and B's towards −x, and at a 90° wall both towards +z as well. A row is a line of atoms along x.", "steps": [{"band": 1, "cations_beside_the_oxygens_that_move": {"Si": 1, "Hf": 7}, "barrier_upwards_and_downwards_eV": {"r²SCAN+rVV10": [0.05, 0.344], "r²SCAN": [0.068, 0.356], "PBEsol": [0.075, 0.242], "LDA": [0.034, 0.247], "HSE06": [0.089, 0.36]}}, {"band": 2, "cations_beside_the_oxygens_that_move": {"Hf": 7, "Si": 1}, "top_over_its_first_and_last_end_eV": {"r²SCAN+rVV10": [0.287, 0.145], "r²SCAN": [0.282, 0.155], "PBEsol": [0.316, 0.147], "LDA": [0.356, 0.134], "HSE06": [0.318, 0.174]}, "highest_climb_between_its_images_upwards_and_downwards_eV": {"r²SCAN+rVV10": [0.29, 0.31]}}, {"band": 3, "cations_beside_the_oxygens_that_move": {"Hf": 15, "Si": 1}, "barrier_upwards_and_downwards_eV": {"r²SCAN+rVV10": [0.476, 0.122], "r²SCAN": [0.471, 0.102], "PBEsol": [0.363, 0.177], "LDA": [0.388, 0.194], "HSE06": [0.466, 0.108]}}], "in_r²SCAN+rVV10": {"lattice_Å": {"a": 5.29, "b": 4.969, "c": 5.017}, "shift_between_the_domains_as_a_share_of_the_pure_host's": 0.807, "wall's_area_in_the_cell_Å2": 53.1, "pure_host's_wall_energy_mJ_per_m2": 420, "bonds_and_charges": {"about": "An ion's neighbours are the counter-ions within 1.27 times the mean of its three shortest bonds.", "in_a_single_domain": {"O": {"least_and_most_Bader_charge": [-1.52, -1.29]}, "Hf": {"ions_by_number_of_neighbours": {"6": 11, "7": 55}, "shortest_mean_longest_bond_Å": [1.952, 2.142, 2.514], "least_and_most_Bader_charge": [2.71, 2.74]}, "Si": {"ions_by_number_of_neighbours": {"5": 2, "6": 4}, "shortest_mean_longest_bond_Å": [1.69, 1.821, 2.105], "least_and_most_Bader_charge": [3.3, 3.31]}}, "within_2.9_Å_of_the_walls": {"O": {"least_and_most_Bader_charge": [-1.56, -1.32]}, "Hf": {"ions_by_number_of_neighbours": {"6": 1, "7": 8, "8": 6}, "shortest_mean_longest_bond_Å": [1.987, 2.195, 2.616], "least_and_most_Bader_charge": [2.7, 2.76]}, "Si": {"ions_by_number_of_neighbours": {"5": 1}, "shortest_mean_longest_bond_Å": [1.674, 1.762, 1.845], "least_and_most_Bader_charge": [3.29, 3.29]}}}}, "gap_on_the_k-mesh,_which_misses_Γ,_in_a_single_domain_and_with_the_walls_eV": {"r²SCAN+rVV10": [4.63, 4.81], "HSE06": [5.74, 5.95]}, "structure_in_r²SCAN+rVV10": {"about": "The atoms within 2.9 Å of the plane where the domains were joined, in Å.", "cell": [[5.017, 5.29, 0.0], [-5.017, 5.29, 0.0], [-0.092, -0.026, 44.873]], "atoms": ["O 1.196 1.977 -2.883", "O -1.199 6.386 -2.698", "O 1.498 4.640 -2.318", "O 3.920 3.826 -2.540", "O 1.315 7.198 -2.469", "O -1.261 1.126 -2.182", "O -3.421 4.588 -2.293", "O -0.847 3.647 -2.498", "Hf 0.140 0.140 -1.134", "Hf 2.453 2.873 -1.348", "Hf -0.028 5.518 -1.178", "Hf -2.327 2.804 -1.258", "O 1.236 1.462 -0.134", "O -1.123 7.154 -0.324", "O 1.281 3.928 -0.064", "O 3.881 4.373 0.014", "O 1.189 6.519 0.154", "O -1.350 1.680 0.228", "O -3.550 3.853 0.165", "O -1.275 4.448 0.136", "Hf 0.070 2.801 1.158", "Si -2.521 4.599 1.488", "Hf -0.067 8.060 1.148", "Hf 2.459 5.271 1.184", "O 0.665 1.842 2.809", "O -1.831 5.844 2.437", "O 0.802 4.485 2.263", "O 3.260 3.350 2.203", "O 0.676 7.129 2.808", "O -1.793 0.699 2.878", "O -4.063 4.530 2.301", "O -1.795 3.297 2.250"]}, "notes_on_the_results": {"doubts": ["One of those two cells sheared by 0.7 Å, so a layer of it may have turned towards the monoclinic phase.", "Band 2 passes a form that lies at least 27 meV below both its ends (9% of its height), which the values leave out."]}, "run_times": ["r²SCAN+rVV10 relaxation of the unit cell, with starts or steps proposed by the learned potential PET-MAD, and its Berry phases (12 atoms): 73 s on 8 vCPUs (AMD EPYC).", "r²SCAN+rVV10 relaxations and elastic bands of a clean wall in the DFT code, with starts or steps proposed by the learned potential PET-MAD (108 atoms): 2,751 s on 8 vCPUs (AMD EPYC).", "r²SCAN+rVV10 single points, with a search for lower electronic states (108 atoms): 905 s on 8 vCPUs (AMD EPYC).", "r²SCAN+rVV10 relaxations of the alloy's two single domains, in the DFT code, with starts or steps proposed by the learned potential PET-MAD (216 atoms): 4,985 s on 16 vCPUs (Intel Xeon).", "r²SCAN+rVV10 relaxations of the alloy with the wall at one place, in the DFT code, with starts or steps proposed by the learned potential PET-MAD, 5 runs (216 atoms): 422 to 739 s each on 16 vCPUs (AMD EPYC, Intel Xeon).", "r²SCAN+rVV10 elastic bands of one step of the wall, in the DFT code, with starts or steps proposed by the learned potential PET-MAD, 3 runs (216 atoms): 6,989 to 13,742 s each on 16 vCPUs (Intel Xeon).", "r²SCAN+rVV10 single points, with a search for lower electronic states (216 atoms): 10,124 s on 16 vCPUs (Intel Xeon).", "r²SCAN relaxation of the unit cell, with starts or steps proposed by the learned potential PET-MAD, and its Berry phases (12 atoms): 61 s on 8 vCPUs (AMD EPYC).", "r²SCAN single points, with a search for lower electronic states (216 atoms): 3,230 s on 16 vCPUs (AMD EPYC).", "PBEsol relaxation of the unit cell, with starts or steps proposed by the learned potential PET-MAD, and its Berry phases (12 atoms): 63 s on 8 vCPUs (AMD EPYC).", "PBEsol single points, with a search for lower electronic states (216 atoms): 1,658 s on 16 vCPUs (Intel Xeon).", "LDA relaxation of the unit cell, with starts or steps proposed by the learned potential PET-MAD, and its Berry phases (12 atoms): 55 s on 8 vCPUs (AMD EPYC).", "LDA single points, with a search for lower electronic states (216 atoms): 1,256 s on 16 vCPUs (Intel Xeon).", "HSE06 relaxation of the unit cell, with starts or steps proposed by the learned potential PET-MAD (12 atoms): 63 s on 8 vCPUs (AMD EPYC).", "HSE06 single points, with a search for lower electronic states (216 atoms): 350 s on one H100."]}